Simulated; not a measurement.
{"formula": "V9GaGe2", "space_group": "Pmmm", "property": "relaxed structure and formation energy", "method": {"name": "r²SCAN", "program": "dft", "known_error": "On magnetic metals in our tests, it missed measured formation enthalpies by 0.08 eV per atom and volumes by 2% on average. Its competing phases and elements may have used any of our builds. Put on one zero, their energies agreed within 0.13 meV per atom in nine of ten, but about one magnetic run in fifty ended in another state."}, "notes": ["A learned potential took the relaxation's first steps, and DFT finished it. No distortion of lower symmetry was looked for, except any that an order of spins or orbitals brings, so the crystal may be unstable against one.", "The hull is built from a list of measured and predicted phases of these elements, in the same method. Most of those were relaxed by a learned potential and then loosely by DFT, which in a few left the potential's cell as it was.", "In our tests the cohesive energies of 22 transition metals missed by 0.4 eV per atom on average, and a compound carries its elements' errors in proportion.", "The states at the Fermi level are averaged over about 0.1 eV.", "A label such as V1 counts that element's sites, in the structure's order.", "The formation energy is relative to bcc V, α-Ga and diamond Ge.", "Our list of phases has no other structure of this formula, so none was compared.", "The relaxed crystal is itself among the listed phases, one from the Materials Project.", "r²SCAN can give a metal moments that are too large, or that the real one lacks, and can choose the wrong order."], "caution": "Some of these results are doubtful; see the notes after them.", "structure": {"cell": {"a": 4.758, "b": 4.758, "c": 14.248}, "sites": [["V", "2i", 0.2461, 0, 0], ["V", "2n", 0, 0.2473, 0.5], ["V", "2t", 0.5, 0.5, 0.0839], ["V", "2t", 0.5, 0.5, 0.2497], ["V", "2t", 0.5, 0.5, 0.4166], ["V", "4u", 0, 0.2473, 0.1646], ["V", "4w", 0.2498, 0, 0.3326], ["Ga", "2r", 0, 0.5, 0.3324], ["Ge", "1d", 0.5, 0, 0.5], ["Ge", "1e", 0, 0.5, 0], ["Ge", "2s", 0.5, 0, 0.1656]], "relaxed_in": "r²SCAN", "before_relaxation": {"source": "a calculated one from the Materials Project", "space_group": "Pmmm", "cell": {"a": 4.785, "b": 4.804, "c": 14.121}, "sites": [["V", "2i", 0.2424, 0, 0], ["V", "2n", 0, 0.2415, 0.5], ["V", "2t", 0.5, 0.5, 0.0845], ["V", "2t", 0.5, 0.5, 0.2496], ["V", "2t", 0.5, 0.5, 0.4176], ["V", "4u", 0, 0.2437, 0.1655], ["V", "4w", 0.2446, 0, 0.3333], ["Ga", "2r", 0, 0.5, 0.333], ["Ge", "1d", 0.5, 0, 0.5], ["Ge", "1e", 0, 0.5, 0], ["Ge", "2s", 0.5, 0, 0.1662]]}}, "values": {"formation_energy_eV_per_atom": -0.332, "energy_above_hull_meV_per_atom": 17, "cohesive_energy_eV_per_atom": 4.72, "band_gap_eV": 0.0, "states_at_fermi_level_per_eV_per_atom": 1.24, "unenhanced_sommerfeld_coefficient_mJ_per_K2_per_mol_of_atoms": 2.93, "density_g_per_cm3": 6.93, "volume_Å3_per_atom": 13.44, "magnetic_order": "antiferromagnetic", "kind_of_order_is_decided_in_this_method": false, "net_moment_μB_per_formula_unit": 0.0, "dimensions_of_bonding": 3, "is_polar": false, "nearest_neighbours_Å": {"V–V": 2.34, "V–Ge": 2.64, "V–Ga": 2.65}, "neighbours": {"V1 and V3": "10 V (2 at 2.34 to 2.42 and 8 at 2.87 to 2.92 Å) and 4 Ge at 2.65 to 2.66 Å", "V2, V4, V5 and V7": "10 V (2 at 2.35 to 2.40 and 8 at 2.91 to 2.93 Å), 2 Ge at 2.65 to 2.67 Å and 2 Ga at 2.65 to 2.67 Å", "V6": "10 V (2 at 2.35 to 2.40 and 8 at 2.87 to 2.93 Å), 3 Ge (1 at 2.64 and 2 at 2.65 Å) and 1 Ga at 2.68 Å", "Ga": "12 V at 2.65 to 2.68 Å [icosahedron]", "Ge1, Ge2 and Ge3": "12 V at 2.64 to 2.67 Å [icosahedron]"}, "lowest_mixture_of_other_formulas": [{"formula": "V3Ge", "space_group": "Pm-3n", "share_of_atoms": 0.667, "formation_energy_eV_per_atom": -0.384, "structure_is_from": "the Materials Project"}, {"formula": "V3Ga", "space_group": "Fm-3m", "share_of_atoms": 0.333, "formation_energy_eV_per_atom": -0.278, "structure_is_from": "our own calculations"}], "energy_above_that_mixture_meV_per_atom": 17}, "notes_on_the_results": {"notes": ["The magnetic order is undecided, since the lowest states are too close to rank with confidence.", "In its magnetic order, a distortion shifts atoms by up to 0.01 Å, which is averaged out in the structure that is given."]}, "run_times": {"relaxation_and_ground_state": ["The learned potential PET-OMat, first guess at the structure, which DFT may not use (24 atoms): 12 s on 4 vCPUs (AMD EPYC).", "r²SCAN single point, 3 runs (24 atoms): from 40 s (96 k-points, light settings) to 60 s (32 k-points, spin-polarised) on 4 vCPUs (Intel Xeon), summing to 2.6 min.", "r²SCAN single point, 86 runs (spin-polarised): from 11 s (24 atoms, 96 k-points, light settings) to 3.2 min (48 atoms, 144 k-points) on 16 vCPUs, summing to 75 min.", "r²SCAN relaxation, 3 runs (spin-polarised): from 68 s (24 atoms, 120 k-points, 5 steps) to 4.7 min (48 atoms, 64 k-points, 6 steps) on 16 vCPUs (Intel Xeon), summing to 7.3 min.", "r²SCAN single point, 3 runs (24 atoms, 96 k-points, spin-polarised, light settings): 3.1 to 18 min each on 16 vCPUs (Intel Xeon), summing to 28 min.", "r²SCAN single point (24 atoms, 96 k-points, spin-polarised, light settings): 12 min on 32 vCPUs (Intel Xeon).", "r²SCAN single point, with its SCF unconverged (24 atoms, 96 k-points, spin-polarised, light settings): 21 min on 16 vCPUs (Intel Xeon).", "r²SCAN single point with band energies (48 atoms, 144 k-points, bands at 100 k-points, spin-polarised): 9.4 min on 16 vCPUs (Intel Xeon).", "Together these used 44 vCPU-hours."]}}